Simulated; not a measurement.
{"formula": "FeSO4", "space_group": "Pnma", "property": "relaxed structure and ground state", "method": {"name": "r²SCAN0", "program": "dft", "in_general": "The crystal is relaxed with density functional theory in a plane-wave PAW code, using r²SCAN0, a hybrid of r²SCAN with a quarter of exact exchange, with spin. DFT starts from a learned potential's guess (PET-MAD or PET-OMat) where that lies near the starting structure, and from the starting structure too where the guess goes far. A few collinear magnetic orders are tried wherever a moment survives, and the relaxation keeps the starting symmetry unless such an order lowers it. All this is at 0 K, for perfectly ordered crystals, without zero-point energy, spin–orbit coupling, a Hubbard U or long-range dispersion forces. Here r²SCAN relaxes each crystal first and searches its magnetic orders. r²SCAN0 then relaxes it again on a coarser k-mesh, and its energy is corrected to the usual mesh by the change that r²SCAN shows between the two. In HSE06, where we tested it, that leaves an error of about 2 meV per atom in an insulator, and up to 20 in a metal. Where both functionals give a crystal no moments and a gap of over 0.15 eV, and r²SCAN shows that the coarser mesh displaces its structure, that is corrected in the same way."}, "values": {"volume_Å3_per_atom": 11.72, "density_g_per_cm3": 3.59, "formation_energy_eV_per_atom": -1.74, "band_gap_eV": 5.38, "least_direct_gap_eV": 5.38, "magnetic_order": "antiferromagnetic", "net_spin_moment_μB_per_formula_unit": 0.0, "largest_atomic_spin_moment_μB": 3.47}, "structure": {"cell": {"a": 8.69, "b": 6.769, "c": 4.782}, "sites": [["Fe", "4a", 0, 0, 0], ["S", "4c", 0.1776, 0.25, 0.4765], ["O", "4c", 0.1207, 0.25, 0.7657], ["O", "4c", 0.348, 0.25, 0.4696], ["O", "8d", 0.1254, 0.0715, 0.3364]], "relaxed_in": "r²SCAN0", "starting_structure": "a measured one from the Crystallography Open Database", "before_relaxation": {"space_group": "Pnma", "cell": {"a": 8.704, "b": 6.801, "c": 4.787}, "sites": [["Fe", "4a", 0, 0, 0], ["S", "4c", 0.1782, 0.25, 0.4766], ["O", "4c", 0.1222, 0.25, 0.7681], ["O", "4c", 0.3496, 0.25, 0.4686], ["O", "8d", 0.1259, 0.0708, 0.3377]]}}, "measured": ["Measured at an unlisted temperature: a = 8.704 Å, b = 6.801 Å and c = 4.787 Å (Weil, Acta Crystallographica E, 2007; COD 2216658). The relaxed volume is 0.7% smaller. In the measured cell, the relaxed fractional coordinates put every atom within 0.02 Å of its measured place."], "notes_on_the_results": {"notes": ["Relaxed FeSO₄: space group Pnma, 24 atoms in the primitive cell, 11.72 Å³ per atom, 3.59 g/cm³", "Neighbours: Fe has 6 O (2 at 2.00, 2 at 2.15 and 2 at 2.28 Å) [FeO₆ octahedron, uneven bonds, angles 74 to 106°]. S has 4 O (2 at 1.45, 1 at 1.47 and 1 at 1.48 Å). O1 has 1 S at 1.47 Å and 2 Fe at 2.28 Å. O2 has 1 S at 1.48 Å and 2 Fe at 2.15 Å. O3 has 1 S at 1.45 Å and 1 Fe at 2.00 Å (S–O–Fe 138°). The shortest Fe–Fe distance is 3.38 Å.", "Formation energy: −1.740 eV per atom, from ferromagnetic bcc Fe (space group Im-3m), orthorhombic S₈ (space group Fddd) and O₂ molecules.", "Magnetism: antiferromagnetic, with no net moment. Spins are parallel out to 3.38 Å, and opposed in all of the Fe–Fe pairs at 4.78 Å and in half at 4.96 Å. The spins form (001) layers 2.4 Å apart, two up and two down. The moments within atomic spheres, whose radii are about 0.4 of each atom's shortest bond and so grow with it, are Fe ±3.47, O2 ±0.04 μB. r²SCAN searched the magnetic orders from 16 collinear starts, and its best with opposed spins was then relaxed in r²SCAN0, as were parallel spins. In r²SCAN0 it lies 3.2 meV per Fe below them. In r²SCAN itself, the best order with opposed spins lies 7.7 meV per Fe below parallel spins.", "r²SCAN had relaxed the crystal to 11.81 Å³ per atom.", "Band gap (r²SCAN0): 5.38 eV, direct. That is in the zone of the magnetic cell, which is twice as large as the crystal's primitive cell and folds its bands. On this structure r²SCAN's gap is 1.11 eV, and direct."]}, "run_times": {"this_calculation": ["r²SCAN single point, 14 runs: from 5 s (24 atoms, 24 k-points, light settings) to 54 s (24 atoms, 144 k-points, spin-polarised) on 4 vCPUs, summing to 4.7 min.", "r²SCAN single point, 12 runs (spin-polarised): from 4 s (24 atoms, 24 k-points, light settings) to 55 s (48 atoms, 72 k-points) on 16 vCPUs, summing to 3.4 min.", "r²SCAN relaxation (24 atoms, 36 k-points, spin-polarised, 7 steps): 11 s on 16 vCPUs (AMD EPYC).", "r²SCAN0 single point, 2 runs (48 atoms, spin-polarised): 2.2 min (3×3×3 k-mesh) and 3.2 min (12 k-points) on 32 vCPUs (AMD EPYC).", "r²SCAN0 single point (24 atoms, 24 k-points, spin-polarised): 2.4 min on 16 vCPUs (AMD EPYC).", "PBEsol+U single point, 4 runs (spin-polarised): from 8 s (24 atoms, 12 k-points) to 18 s (48 atoms, 8 k-points) on 4 vCPUs, summing to 51 s.", "PBEsol+U search for the lowest filling of the orbitals (48 atoms, 8 k-points, spin-polarised, light settings): 74 s on 16 vCPUs (AMD EPYC).", "PBEsol+U search for the lowest filling of the orbitals (24 atoms, 12 k-points, spin-polarised, light settings): 65 s on 4 vCPUs (Intel Xeon 6975P-C).", "r²SCAN0 single point (48 atoms, 12 k-points, spin-polarised): 7.9 min on 32 vCPUs (AMD EPYC).", "r²SCAN0 single point (24 atoms, 24 k-points, spin-polarised): 7.0 min on 16 vCPUs (AMD EPYC).", "r²SCAN0 relaxation (48 atoms, 12 k-points, spin-polarised, 6 steps): 3.1 min on 32 vCPUs (AMD EPYC).", "r²SCAN0 relaxation (24 atoms, 24 k-points, spin-polarised, 6 steps): 3.9 min on 16 vCPUs (AMD EPYC).", "r²SCAN single point with band energies, 2 runs (48 atoms, 72 k-points, spin-polarised): 53 s (bands at 4 k-points) and 83 s (bands at 39 k-points) on 16 vCPUs (AMD EPYC).", "Together these used 15 vCPU-hours."]}}